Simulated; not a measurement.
{"fragment": "BH2Cl", "formula": "BH2Cl", "face": "Ir(111)", "about": "Part of a network of reactions for the thermal atomic layer deposition of Ir on itself. The slab was cut from the crystal at rev-vdW-DF2's lattice (a = 3.859 Å), and is 11.1 Å thick, with its lowest 67% of atoms held. In rev-vdW-DF2's tests of this slab with Cl, CO and an adatom, a finer k-mesh than the energies' moved an energy of adsorption by up to 0.02 eV (1.0%), a wider cell (where the site was the same) by 0.05 eV (2.3%), and more held layers by 0.06 eV (2.9%), where the percentages are of those energies' mean size.", "method": "Plane-wave PAW DFT. rev-vdW-DF2 made the structures and vibrations, from starts that learned potentials proposed, and r²SCAN+rVV10, optB88-vdW and RPBE are single points on those structures. optB88-vdW is close kin to rev-vdW-DF2, so their agreement shows little, and RPBE has no dispersion, so it binds large fragments too weakly. A star marks what is adsorbed. Each fragment is alone in its cell on a clean face, where a film that grows is crowded and rough. Energies are electronic, with no zero-point energy unless they say so. The slab is Ir96, with its lowest 64 atoms held, in a cell of 1.03 nm² by 27.5 Å, with a dipole correction. Its k-mesh is 2×2 shifted for structures and 3×3 shifted for energies, which are extrapolated from a Gaussian smearing of 0.2 eV. Each energy had a search for lower electronic states. rev-vdW-DF2's also tested for a magnet, and the other methods have spin only where it found one. Free molecules and solids were relaxed in rev-vdW-DF2 too, in cells and meshes of their own, and each method has one cutoff for them and the slab. Atoms count as bonded within 1.22 times the sum of their covalent radii plus 0.1 Å, and hollows of different stacking aren't told apart. Wavenumbers are with the slab held still, so by the reduced mass the stretch of a bond to one of its atoms is too low, by up to about half where that atom is much the lighter.", "search": "The learned potential PET-MAD relaxed 40 starts, which were made by docking it at random sites. It then tried 16 changes to the lowest. Another learned potential relaxed 96 more starts. DFT relaxed 2 of the proposed structures.", "known_errors": ["Against 9 binding energies of H, O and small molecules on Ru, Rh and Ir, derived from measurements, the mean absolute error was 0.33 eV (29% of the mean size) in rev-vdW-DF2, 0.49 (43%) in r²SCAN+rVV10, 0.33 (29%) in optB88-vdW and 0.29 (25%) in RPBE. In rev-vdW-DF2, all of them were too strong. RPBE's error is mostly that of NH₃ and two alkanes, which it binds too weakly or not at all. In rev-vdW-DF2, 7 differences between them of over 0.2 eV (0.61 on average) were 25% off, and 100% had the right sign. So rev-vdW-DF2 missed our pass mark (0.2 eV and 25%, with differences under 50% off and 85% right in sign). Trends between faces are barely tested. No measured case had a halogen, a precursor or a large ligand, or was on Mo or a compound.", "A random 75 early fragments were searched again, about three times as hard and from another seed. In rev-vdW-DF2 that found a state over 0.1 eV lower (3% of a mean formation energy) in 6 of them, by at most 0.8 eV. The larger ones among them had had about 50 to 65 starts on PET-MAD, where later ones have 112."], "first_starts_that_became_something_else_on_PET-MAD": {"BCl* + 2 H*": 25, "BHCl* + H*": 12, "BH* + Cl* + H*": 1}, "adsorption_energy_eV": {"reaction": "BH2Cl(g) → BH2Cl*", "rev-vdW-DF2": -2.07, "r²SCAN+rVV10": -2.43, "optB88-vdW": -1.91, "RPBE": -1.23, "range": "1.20 eV, 63% of their mean size (0.52 eV without RPBE)", "signs": "agree"}, "formation_energy_eV": {"reaction": "BH3(g) + HCl(g) → BH2Cl* + H2(g)", "rev-vdW-DF2": -3.02, "r²SCAN+rVV10": -3.37, "optB88-vdW": -2.87, "RPBE": -2.11, "range": "1.26 eV, 44% of their mean size (0.50 eV without RPBE)", "signs": "agree"}, "desorption": {"about": "Whole, by detailed balance with an ideal gas, assuming that every collision sticks with no barrier, on 15 sites a nm². It may react sooner. The adsorbate's atoms vibrate harmonically on a rigid slab, with imaginary modes and those under 50 cm⁻¹ raised to that, which understates the entropy of what is loosely bound.", "°C": [200, 300, 400], "rev-vdW-DF2_zero_point_change_on_adsorbing_eV": -0.01, "free_energy_of_adsorption_at_10_Pa_eV": {"rev-vdW-DF2": [-0.84, -0.58, -0.33], "r²SCAN+rVV10": [-1.2, -0.94, -0.69], "optB88-vdW": [-0.68, -0.43, -0.17], "RPBE": [0.0, 0.25, 0.51]}, "log10_rate_constant_per_s": {"rev-vdW-DF2": [-4.9, -1.1, 1.5], "r²SCAN+rVV10": [-8.7, -4.3, -1.2], "optB88-vdW": [-3.2, 0.3, 2.7], "RPBE": [4.1, 6.3, 7.8], "range": [12.8, 10.6, 9.0], "range_without_RPBE": [5.5, 4.6, 3.9]}}, "in_rev-vdW-DF2": {"bonded": "B to 2 Ir; H to 1 Ir; Cl to 1 Ir", "bonds_to_the_slab_Å": {"B1–Ir(s)": [2.15, 2.24], "H3–Ir(s)": [1.66], "Cl4–Ir(s)": [2.44]}, "own_bonds_Å": {"B1–H2": 1.21, "B1–H3": 1.52, "B1–Cl4": 1.94}, "bader_charge_e": -0.02, "bader_charges_e": {"B1": 1.16, "H2": -0.53, "H3": -0.15, "Cl4": -0.49}, "work_function_eV": {"clean": 5.75, "with_it": 5.56}, "d_band_centre_of_the_bonded_atoms_when_clean_eV": -2.13, "largest_move_of_a_slab_atom_Å": 0.12, "wavenumbers_cm-1": "99 126 217 298 424 470 501 604 830 904 1913 2498", "poses_and_their_eV_above_it_on_the_structures_mesh": [["B to 2 Ir; H to 1 Ir; Cl to 1 Ir", 0.0], ["B to 1 Ir; Cl to 2 Ir", 1.15]], "structure_Å": "B1 0.00 0.00 1.80; H2 0.74 0.18 2.73; H3 -0.49 1.44 1.77; Cl4 -1.59 -0.90 2.45; Ir(s) 0.81 -1.02 0.09; Ir(s) -0.58 1.37 0.12; Ir(s) -1.99 -1.04 0.05"}, "run_times": ["a search for a fragment's poses with the learned potential PET-MAD (100 atoms): 533 s on 16 vCPUs (Intel Xeon).", "relaxations with a learned potential, and not DFT (100 atoms): 14 s on one shared H100.", "rev-vdW-DF2 relaxation of a slab, 3 runs (96 to 100 atoms): 58 to 271 s each on 16 vCPUs (AMD EPYC, Intel Xeon).", "rev-vdW-DF2 single point on a slab, with a search for lower electronic states, 3 runs (96 to 100 atoms): 30 to 533 s each on 16 vCPUs (AMD EPYC).", "r²SCAN+rVV10 single point on a slab, with a search for lower electronic states, 2 runs (96 to 100 atoms): 206 to 283 s each on 16 vCPUs (AMD EPYC, Intel Xeon).", "optB88-vdW single point on a slab, with a search for lower electronic states, 2 runs (96 to 100 atoms): 52 to 82 s each on 16 vCPUs (AMD EPYC).", "RPBE single point on a slab, with a search for lower electronic states, 2 runs (96 to 100 atoms): 39 to 60 s each on 16 vCPUs (AMD EPYC).", "rev-vdW-DF2 force constants of an adsorbate by finite differences in the DFT code (100 atoms): 1,450 s on 16 vCPUs (Intel Xeon)."]}